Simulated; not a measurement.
{"formula": "LuPO4", "space_group": "I4_1/amd", "property": "the elastic constants, and the bulk, shear and Young's moduli", "method": {"name": "small strains, starting from the crystal as relaxed in PBE", "program": "our DFT code", "run_in": "PBE", "as_run": ["Our DFT code strained the relaxed crystal, in PBE."], "by_quantity": ["bulk modulus: PBE, Hill's mean"], "in_general": "The cell is strained slightly along each independent direction, its atoms are relaxed, and the elastic constants are read from the stresses, in the ground state's own method and magnetic order. The moduli are Hill's means for a dense polycrystal at 0 K. They say how a perfect crystal gives at first, and nothing of when it yields or breaks. Our DFT code, VASP or ABINIT gives the forces and stresses, and our own scripts fit the constants to them. Outside our DFT code they also relax the atoms, and they correct VASP's stress for its cutoff."}, "notes": ["Our DFT code strained the relaxed crystal, in PBE."], "caution": "Some of these results are doubtful; see the notes after them.", "values": {"bulk_modulus_in_GPa": 141, "shear_modulus_in_GPa": 67, "Young's_modulus_in_GPa": 174}, "structure": {"origin_choice": 2, "cell": {"a": 6.882, "c": 5.997}, "sites": [["Lu", "4a", 0, 0.75, 0.125], ["P", "4b", 0, 0.25, 0.375], ["O", "16h", 0, 0.0742, 0.212]], "relaxed_in": "PBE", "starting_structure": "a measured one from the Crystallography Open Database"}, "notes_on_the_results": {"notes": ["Elastic constants in GPa (atoms relaxed under strains of about 1%, x along a and y in the plane of a and b): C₁₁ = 254, C₁₂ = 28.3, C₁₃ = 97.2, C₃₃ = 360, C₄₄ = 76.4, C₆₆ = 23.0.", "A polycrystal, by Hill's mean: bulk modulus 141 GPa, shear modulus 67.2 GPa, Young's modulus 174 GPa, Poisson's ratio 0.29. The crystal is so anisotropic that the mean is only a rough guide, since Reuss's and Voigt's bounds put the shear modulus between 56.1 and 78.3 GPa."]}, "run_times": {"this_calculation": ["Our DFT code, PBE relaxation in a fixed cell for the elastic constants, 4 runs (12 atoms, 5×5×5 k-mesh): from 10 s (4 steps) to 21 s (5 steps) on 4 vCPUs, summing to 60 s."]}}